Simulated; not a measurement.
{"material": "amorphous SiO₂/largely crystalline HfO₂ with an oxide layer of Sn, at 10.9×10¹⁴ cations/cm²", "family": "thinner and thicker dipole layers between amorphous silica and largely crystalline hafnia", "design": {"dopant": "Sn", "codopant": null, "share": 50, "cations": 12}, "added_cations_1e14_per_cm2": {"Sn": 10.88}, "method": "Learned potentials made this structure. NEP89 quenched the two films, and PET-MAD relaxed them, and then, with every mass set to 25 u, melted the middle of the stack at 5000 K, held it at 3200 K for 4.5 ps, cooled it to 1400 K in 9 ps and then to 100 K, and relaxed it. r²SCAN at 500 eV (PAW, Γ point, dipole correction) then relaxed it for up to 12 steps, towards 0.12 eV/Å. Atoms tagged 0 stayed where the potentials put them, and those tagged 2 moved as one body. The undoped stacks' and crystalline oxides' values were calculated beforehand in the DFT code, with the same PAW files. A threshold shift is the vacuum step of a blank, which is the same stack with a layer of HfO₂, less this stack's. The blank's layer has as many cations as this one. What HSE06 adds to the blank is taken from a blank with eight. No cell was tested for whether bonds still join the silica to the hafnia.", "check_against_measurements": "At this dose the method failed its check. With La, Al and Y, mean shifts from the blank were 0.37 V off, where predicting no shift gives 0.29, though the three came out in the measured order. From the stack with no layer, which wasn't the check's zero, they were 0.20 V off. The measured values were interpolated or scaled from other doses, and the other elements and quantities are unchecked at this one. No measured shift was compared for Sn.", "limits": "There is no silicon channel, gate metal or fixed charge, and the layer was put at the interface by hand. The potentials have no explicit long-range electrostatics. PET-MAD's energies favour large dipoles more than r²SCAN's do, so it probably exaggerates differences between layers. The slab's free faces can set its gap. The melt's height is fixed by an assumed volume for each oxide, which the added thickness mostly repeats.", "note": "This is one small glass. Its step scatters from glass to glass by 0.6 to 1.2 V, depending on the layer, so only the mean of many is a prediction. A state's shares are as the DFT code divides it among the atoms, and another division would give other shares.", "zero_of_the_shifts": "The blank only adds HfO₂ to HfO₂, which should shift nothing, yet its vacuum step lies 0.41 ± 0.05 V from that of the stack with no layer, for an unknown cause. So the zero of these shifts is unsure by about that much, and those from the blank were mostly more negative than the measured ones.", "threshold_shift_of_all_cells_V": {"mean": 0.073, "standard_error": 0.07, "cells": 122, "mean_from_the_stack_with_no_layer": 0.473}, "r2SCAN": {"vacuum_step_hafnia_less_silica_eV": -1.759, "slab_gap_eV": 2.15, "highest_filled_state_shares": {"O": 0.94, "Si": 0.0, "Hf": 0.06, "Sn": 0.0}, "lowest_empty_state_shares": {"O": 0.57, "Si": 0.02, "Hf": 0.03, "Sn": 0.38}, "threshold_shift_V": 0.102, "largest_force_left_eV_per_angstrom": 0.437, "dopants": {"Sn": {"effective_coordination_number": 5.0, "oxygen_bond_angstrom": 2.032, "share_of_its_oxygens_on_Si": 0.36, "share_of_its_oxygens_on_Hf": 0.58}}, "Si_O_Si_bridges": 40, "oxygens_on_one_Si": 16, "O_O_bonds": 0}, "structure_from_the_learned_potentials": {"cell_angstrom": [10.5, 10.5, 31.0], "elements": "O O O O O O O O Si O Si O O O Si O Si O O Si O Si O O Si Si Si O O O Si O O O Si O Si O O O Si O O O O O O O O Si Si Si Si O Si O O O O Si O O Si O Si O Si O O O Si Si Hf O O Hf Hf O O O O Hf O O O O O Hf O Hf O O O O Hf O O Hf O Hf O Hf O O O O O O Hf O O O O Hf Hf Hf O Hf O O Hf O O O Hf O Hf O O O Hf Hf O O Hf O Hf O O O Hf O Hf O Sn O O O Sn O Sn O O O O O O Sn O Sn Sn Sn Sn Sn O O O O O Sn O O O O Sn O O O Sn O", "tags": "001010101101101100101000000111100101010101101000101000101111001110101011212122221212212111121121211212122211222212112122112122122122112111121211111111111111111111111111111111111111", "positions_angstrom": [[5.346, 7.885, 5.633], [6.791, 5.822, 6.033], [5.429, 1.703, 12.314], [0.037, 2.566, 6.849], [6.194, 3.25, 17.378], [3.437, 4.273, 8.268], [6.828, 0.915, 14.522], [1.665, 0.792, 5.88], [2.509, 5.554, 14.124], [5.578, 0.271, 10.025], [1.586, 2.216, 6.643], [7.42, 5.429, 10.079], [9.065, 7.432, 10.638], [2.336, 8.826, 7.379], [7.069, 0.798, 9.565], [10.436, 9.722, 10.932], [7.77, 0.373, 6.481], [4.191, 5.452, 6.009], [1.07, 4.766, 14.356], [1.474, 7.513, 7.855], [4.238, 2.239, 15.913], [8.383, 5.905, 6.303], [7.542, 0.557, 8.077], [5.347, 9.317, 7.829], [9.937, 8.491, 6.093], [5.214, 8.133, 8.944], [2.143, 9.734, 6.018], [0.241, 3.39, 12.139], [6.688, 2.357, 10.005], [4.059, 8.062, 10.114], [9.644, 0.617, 11.029], [5.153, 6.782, 8.028], [8.458, 3.424, 8.168], [1.546, 1.543, 13.574], [2.932, 2.97, 9.083], [4.233, 0.141, 13.989], [5.375, 6.476, 6.431], [6.632, 3.822, 14.623], [8.534, 5.994, 7.928], [2.863, 6.113, 12.591], [9.028, 3.075, 6.67], [1.22, 2.131, 16.102], [9.848, 4.53, 9.927], [8.937, 9.77, 6.182], [0.811, 7.73, 12.168], [9.098, 7.178, 5.556], [3.725, 9.862, 5.577], [1.899, 6.135, 7.076], [8.168, 0.215, 10.557], [8.52, 4.809, 9.038], [7.494, 6.99, 10.588], [2.922, 4.879, 6.837], [5.168, 9.394, 6.2], [10.449, 7.977, 7.547], [7.197, 8.396, 13.102], [0.84, 8.941, 5.314], [6.687, 8.021, 9.626], [9.631, 1.093, 12.569], [6.352, 9.717, 12.673], [0.108, 2.206, 13.25], [6.382, 10.398, 5.767], [2.355, 1.893, 8.029], [9.902, 8.363, 11.685], [3.997, 2.419, 10.131], [5.702, 0.51, 13.428], [8.192, 1.866, 5.973], [1.153, 1.912, 17.73], [2.261, 3.598, 6.045], [1.556, 7.152, 9.413], [8.988, 4.465, 5.818], [0.234, 3.326, 10.533], [5.319, 1.756, 10.724], [3.997, 2.508, 25.261], [1.998, 5.767, 19.672], [2.708, 4.262, 25.631], [8.441, 6.082, 21.555], [1.331, 4.26, 24.161], [0.209, 9.511, 23.865], [7.989, 6.004, 23.671], [7.983, 9.506, 23.67], [1.677, 7.828, 21.682], [3.993, 9.508, 25.262], [10.125, 9.544, 20.234], [5.462, 6.01, 23.864], [5.148, 7.759, 25.682], [4.461, 2.405, 19.978], [2.735, 9.509, 23.679], [8.873, 6.332, 18.149], [1.998, 7.753, 17.916], [0.852, 7.869, 19.74], [1.559, 4.41, 21.968], [7.953, 7.757, 25.623], [6.867, 0.773, 22.062], [7.453, 6.794, 19.791], [1.33, 7.762, 24.163], [9.693, 2.737, 14.507], [2.702, 0.759, 25.633], [5.699, 0.728, 20.36], [1.684, 0.559, 22.016], [3.999, 6.008, 25.259], [0.006, 5.901, 16.864], [6.582, 4.26, 24.156], [7.534, 9.953, 19.855], [10.394, 7.761, 25.686], [5.149, 4.259, 25.684], [2.705, 7.762, 25.635], [9.377, 7.769, 22.049], [4.195, 0.745, 21.794], [9.242, 9.508, 25.254], [2.739, 6.012, 23.678], [0.211, 2.511, 23.865], [5.458, 9.511, 23.866], [7.025, 4.33, 22.042], [9.244, 2.51, 25.255], [8.705, 9.956, 18.23], [3.203, 9.411, 21.61], [5.145, 0.76, 25.686], [3.174, 2.57, 21.579], [7.952, 0.762, 25.619], [10.392, 0.76, 25.683], [3.497, 6.261, 17.925], [9.574, 2.433, 19.968], [7.955, 4.262, 25.632], [9.403, 0.854, 21.95], [6.575, 0.761, 24.154], [7.986, 2.518, 23.671], [8.179, 2.664, 21.602], [0.214, 6.012, 23.87], [10.396, 4.258, 25.685], [4.119, 4.278, 21.82], [1.328, 0.76, 24.161], [9.243, 6.008, 25.257], [9.514, 4.291, 21.73], [7.048, 2.249, 19.918], [6.578, 7.76, 24.153], [4.18, 7.567, 21.897], [8.496, 9.512, 21.661], [2.338, 9.544, 19.722], [0.677, 3.46, 18.052], [2.737, 2.507, 23.679], [3.056, 5.868, 21.487], [5.459, 2.511, 23.866], [0.342, 4.264, 20.17], [10.095, 6.296, 20.09], [4.397, 2.439, 17.988], [3.618, 4.275, 17.482], [4.902, 9.33, 20.279], [4.935, 6.109, 16.377], [2.465, 7.326, 11.123], [3.667, 4.457, 14.323], [2.828, 1.105, 15.028], [4.48, 6.216, 19.669], [6.895, 7.837, 22.051], [2.531, 9.989, 16.199], [8.837, 8.654, 12.91], [2.51, 6.686, 15.315], [8.234, 1.262, 17.184], [7.789, 2.404, 15.345], [5.036, 0.492, 18.272], [0.886, 7.792, 15.993], [5.047, 4.213, 15.696], [3.408, 9.775, 17.986], [0.192, 4.059, 16.0], [5.714, 7.542, 20.48], [4.614, 8.154, 17.666], [1.719, 3.537, 9.978], [1.607, 2.533, 20.287], [0.196, 0.73, 18.334], [6.868, 7.168, 12.068], [6.222, 7.696, 16.407], [2.637, 1.398, 18.132], [10.237, 1.818, 10.108], [6.717, 7.957, 14.548], [7.499, 6.293, 16.864], [8.044, 2.934, 18.338], [8.777, 3.738, 16.583], [7.411, 9.091, 17.153], [8.766, 4.578, 19.151], [0.374, 0.904, 20.521], [9.803, 8.181, 18.194]]}, "structure_after_r2SCAN": {"cell_angstrom": [10.5, 10.5, 31.0], "elements": "O O O O O O O O Si O Si O O O Si O Si O O Si O Si O O Si Si Si O O O Si O O O Si O Si O O O Si O O O O O O O O Si Si Si Si O Si O O O O Si O O Si O Si O Si O O O Si Si Hf O O Hf Hf O O O O Hf O O O O O Hf O Hf O O O O Hf O O Hf O Hf O Hf O O O O O O Hf O O O O Hf Hf Hf O Hf O O Hf O O O Hf O Hf O O O Hf Hf O O Hf O Hf O O O Hf O Hf O Sn O O O Sn O Sn O O O O O O Sn O Sn Sn Sn Sn Sn O O O O O Sn O O O O Sn O O O Sn O", "tags": "001010101101101100101000000111100101010101101000101000101111001110101011212122221212212111121121211212122211222212112122112122122122112111121211111111111111111111111111111111111111", "positions_angstrom": [[5.346, 7.885, 5.633], [6.791, 5.822, 6.033], [5.439, 1.746, 12.34], [0.037, 2.566, 6.849], [6.917, 3.411, 17.064], [3.437, 4.273, 8.268], [7.182, 1.21, 14.418], [1.665, 0.792, 5.88], [2.775, 5.965, 13.955], [5.651, 0.285, 10.082], [1.586, 2.216, 6.643], [7.434, 5.442, 10.1], [9.121, 7.429, 10.531], [2.336, 8.826, 7.379], [7.117, 0.848, 9.575], [10.525, 9.712, 10.613], [7.77, 0.373, 6.481], [4.191, 5.452, 6.009], [1.36, 5.155, 14.174], [1.474, 7.513, 7.855], [4.712, 2.575, 15.651], [8.383, 5.905, 6.303], [7.542, 0.557, 8.077], [5.347, 9.317, 7.829], [9.937, 8.491, 6.093], [5.214, 8.133, 8.944], [2.143, 9.734, 6.018], [0.408, 3.351, 12.124], [6.691, 2.398, 10.01], [4.054, 8.234, 10.067], [9.792, 0.615, 10.907], [5.153, 6.782, 8.028], [8.458, 3.424, 8.168], [1.872, 1.519, 13.492], [2.932, 2.97, 9.083], [4.649, 0.185, 14.245], [5.375, 6.476, 6.431], [7.051, 4.158, 14.423], [8.534, 5.994, 7.928], [3.157, 6.331, 12.421], [9.028, 3.075, 6.67], [1.807, 2.507, 15.922], [9.831, 4.537, 9.967], [8.937, 9.77, 6.182], [0.909, 7.822, 12.067], [9.098, 7.178, 5.556], [3.725, 9.862, 5.577], [1.899, 6.135, 7.076], [8.251, 0.337, 10.578], [8.52, 4.809, 9.038], [7.539, 7.006, 10.581], [2.922, 4.879, 6.837], [5.168, 9.394, 6.2], [10.449, 7.977, 7.547], [7.459, 8.555, 13.025], [0.84, 8.941, 5.314], [6.673, 8.014, 9.658], [9.997, 0.962, 12.47], [6.568, 9.864, 12.68], [0.384, 2.115, 13.175], [6.382, 10.398, 5.767], [2.355, 1.893, 8.029], [10.02, 8.402, 11.466], [3.983, 2.388, 10.144], [5.998, 0.666, 13.456], [8.192, 1.866, 5.973], [1.847, 2.343, 17.553], [2.261, 3.598, 6.045], [1.541, 7.112, 9.4], [8.988, 4.465, 5.818], [0.285, 3.364, 10.512], [5.338, 1.774, 10.727], [4.896, 2.992, 25.124], [3.027, 5.798, 19.625], [3.607, 4.746, 25.494], [9.288, 6.506, 21.414], [2.23, 4.744, 24.024], [1.108, 9.995, 23.727], [8.888, 6.488, 23.533], [8.882, 9.989, 23.532], [2.515, 8.301, 21.713], [4.893, 9.992, 25.124], [10.751, 10.105, 19.941], [6.361, 6.493, 23.726], [6.047, 8.242, 25.545], [5.157, 2.744, 19.718], [3.634, 9.993, 23.541], [9.485, 6.927, 17.956], [2.789, 7.864, 18.11], [1.423, 8.434, 20.048], [2.466, 4.763, 21.857], [8.852, 8.241, 25.485], [7.702, 1.242, 21.893], [8.306, 7.295, 19.691], [2.23, 8.245, 24.025], [10.051, 2.647, 14.47], [3.602, 1.243, 25.495], [6.485, 1.206, 20.212], [2.503, 1.06, 21.83], [4.898, 6.492, 25.122], [0.584, 6.39, 16.627], [7.482, 4.744, 24.019], [8.257, 10.467, 19.695], [11.293, 8.245, 25.549], [6.049, 4.743, 25.546], [3.604, 8.246, 25.497], [10.341, 8.301, 21.571], [5.028, 1.207, 21.674], [10.141, 9.992, 25.116], [3.638, 6.496, 23.54], [1.111, 2.995, 23.728], [6.357, 9.995, 23.729], [7.922, 4.876, 21.857], [10.143, 2.994, 25.117], [9.44, 10.414, 18.065], [4.054, 9.885, 21.515], [6.044, 1.244, 25.548], [3.947, 2.994, 21.407], [8.851, 1.245, 25.481], [11.291, 1.244, 25.545], [4.32, 6.452, 18.103], [10.34, 2.937, 19.806], [8.854, 4.746, 25.494], [10.229, 1.336, 21.786], [7.474, 1.244, 24.016], [8.885, 3.002, 23.533], [9.003, 3.164, 21.447], [1.114, 6.496, 23.732], [11.296, 4.742, 25.547], [5.058, 4.6, 21.724], [2.228, 1.244, 24.023], [10.143, 6.492, 25.119], [10.392, 4.799, 21.515], [7.79, 2.785, 19.803], [7.477, 8.244, 24.015], [5.023, 8.017, 21.739], [9.237, 10.062, 21.495], [3.016, 9.975, 19.671], [1.406, 3.925, 17.806], [3.636, 2.99, 23.542], [4.02, 6.174, 21.434], [6.358, 2.995, 23.728], [1.188, 4.71, 19.929], [10.992, 6.711, 19.735], [5.102, 2.678, 17.713], [4.385, 4.542, 17.38], [5.682, 9.799, 20.143], [5.386, 6.483, 16.231], [2.524, 7.455, 11.005], [3.907, 4.915, 14.37], [3.232, 1.342, 14.927], [5.491, 6.517, 19.681], [7.8, 8.347, 21.909], [2.827, 10.026, 16.297], [9.048, 8.817, 12.712], [2.744, 7.332, 14.902], [8.838, 1.587, 17.102], [8.142, 2.717, 15.247], [5.723, 0.772, 18.037], [1.778, 8.126, 16.401], [5.465, 4.598, 15.472], [4.091, 10.067, 17.938], [0.694, 4.434, 15.841], [6.561, 8.044, 20.373], [5.318, 8.459, 17.709], [1.753, 3.617, 9.958], [2.403, 2.953, 20.012], [0.848, 1.238, 18.176], [7.029, 7.272, 12.109], [6.826, 7.905, 16.4], [3.31, 1.686, 17.827], [10.316, 1.87, 10.032], [7.243, 8.247, 14.574], [8.0, 6.4, 16.883], [8.719, 3.405, 18.168], [9.341, 4.081, 16.347], [8.283, 9.018, 17.288], [9.537, 5.074, 18.853], [1.152, 1.404, 20.348], [10.799, 8.78, 17.691]]}, "run_times": ["melt and quench of 2 cells with the learned potential PET-MAD, 64 runs (180 atoms): 2,368 to 6,278 s each on 4 vCPUs (AMD EPYC, Intel Xeon).", "r²SCAN relaxation, 126 runs (180 atoms): 95 to 953 s each on 16 vCPUs (AMD EPYC, Intel Xeon).", "HSE06 single point, 4 runs (180 atoms): 495 to 912 s each on 16 vCPUs (AMD EPYC, Intel Xeon)."]}